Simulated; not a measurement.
{"film": "amorphous In–Ga oxide (In:Ga = 1:5)", "defect": "one added O", "series": "Added O atoms in amorphous In–Ga oxide (In:Ga = 1:5), from site to site", "method": "Plane-wave PAW DFT in our DFT code, at the one k-point (¼, ¼, ¼) and at the film's own fixed lattice. r²SCAN found the structures, with the middle of a smooth cutoff at 330 eV in the searches and then at 540 eV. HSE06, DD-PBE0 and HISS are single points at those structures, at 510 eV. DD-PBE0 has 1/ε∞ = 0.298 of exact exchange, by the film's calculated ε∞, and HISS is a double range-separated hybrid. An even number of electrons was relaxed without spin, and then tested for a lower magnetic state in r²SCAN, but in the hybrids only at a peroxide's saddles with a narrow gap. \"HSE06, relaxed\" is no single point, but has each structure converged again in HSE06. At each charge DFT relaxed starting structures about the site. Where a first round of those gave a form of the wanted sort, with an even number of electrons, a learned potential proposed more. The lowest form of that sort was taken, which needn't be the lowest in the cell. Where hops were searched, it then settled, step by step, into any lower minimum that it reaches with its charge kept, either over less than 0.2 eV or, if that minimum is no hop away, by a way no higher than its lowest hop. The film wasn't annealed about it. At −2 the added O is an oxide ion like the rest, and is taken to be the one that is left over when all O are matched to the perfect film's sites by the least movement. At 0 two O are bonded, as a peroxide. The first starts lay within about 3.5 Å of the chosen O, and were followed wherever they relaxed to. The charge −1, which has one hole within 4.2 Å of the added O, was searched from their forms. A single hole counts as trapped if two atoms have at least 0.45 of its spin in r²SCAN, by Hirshfeld's moments. r²SCAN tends to spread a hole, and to distort the film too little about it. It may find none where a hybrid would, and the hybrids' single points may bind one too weakly. That, or a missed form, would make the correlation energy U too low. So a hole was also relaxed in HSE06 directly, with the metals pushed back from one O near the defect, and the spin set there. It began from r²SCAN's lowest minimum, or from the form with no hole, and r²SCAN's starts may include its result. In \"HSE06, relaxed\", levels and comparisons between sites take the lower of the two forms, unless that hole went over 4.2 Å away. Where it's over 0.1 eV the lower, those comparisons leave out the other methods' values that involve this charge, as a film's means always do. They leave out those values in every method where HSE06's hole didn't stay at the defect, and r²SCAN's lies over 0.2 eV above one that spread or went elsewhere. A formation energy has the Fermi level at the same method's conduction edge, counts O from ½O₂ at rest, and has Kumagai and Oba's correction for a charge's images. A level (q/q′) is the Fermi level at which those charges' lowest forms tie. Unless they say otherwise, levels are counted from the same method's conduction edge in the perfect cell, with its atoms at rest, so a positive one is in the band. The valence edge is that cell's highest filled level, and a level under it means that the holes would rather be in the band. Two charges' forms may lie at different places, and what is calculated from both then includes the energy of that move. The edges are from a 2×2×2 mesh through Γ. Electrons that spread over more than a quarter of the atoms are the band's, and give no value. Atoms' charges and spins, lengths and harmonic wavenumbers are r²SCAN's, the last with all but the defect's own atoms held. A free energy adds the ideal gases, those atoms' modes and an O₂'s spin states, less the chosen O's three modes for each O of the film that those atoms include or replace, and no other change in the film's vibrations or edges. To see whether the glass itself had relaxed, each of r²SCAN's forms was undone and relaxed, which can miss a gain. A form one hop away wasn't, and may include one. It's the end of a hop that was recorded, and others may end lower. In, Ga and Zn count as bonded to O, F or N within 2.65, 2.35 and 2.5 Å, and to Cl within 0.35 more. Two anions are bonded within 2.1 Å, or 2.3 with Cl. A metal's count of O leaves out an added O₂. Its bond to O is broken or made if it passes that length by 0.15 Å on both sides. Coordinates are in Å from the middle of the defect's anions, or from the O that has most of a lone hole, as are a form's distances to the chosen site and to other forms. The film's change leaves out any atom that is added or taken out, with its bonds.", "film's_making": "The film is modelled by 8 cubic, periodic and stoichiometric cells of 180 atoms, with no surface and no hydrogen of their own. A learned potential cooled each from a melt, at 10 K/ps from 1,900 to 700 K, at no pressure. r²SCAN relaxed the cells to zero pressure, though a cube keeps a shear stress of about 1 GPa, and aged them: it put a vacancy (neutral, and +2) or a proton at each O, or a hydride beside each metal atom, relaxed, undid that and relaxed again, and kept any form that was over 0.04 eV lower with no O–O or metal–metal bond. A wider search can still find lower ones. A sputtered or ALD film isn't made so, and its structure may differ.", "known_errors": "At 30 sites of ten such defects in three compositions, r²SCAN's search was repeated with up to twice the starts and other random shakes. Of their 55 forms, 51 kept their energy within 0.05 eV. The other four differed by 0.3 to 0.5 eV (20 to 35% of r²SCAN's mean gap), two each way, so a search can miss a lower form. In cells four times as large, relaxed again in r²SCAN at the lower cutoff and with no new search, 55 formation energies moved by 0.13 eV, and 39 levels by 0.12 (root mean squares; both about 9% of that gap). Those of charged added O, of two holes and of two trapped electrons moved by up to 0.5. At the same structures, 16 r²SCAN levels differed in VASP by 0.04 eV, and 47 formation energies by 0.08 (root mean squares; 3 and 6% of that gap). From each method's conduction edge, 27 two-electron levels of added O, and of N, F or Cl in an O's place, lay on average 0.60 eV higher in r²SCAN than in the RPA with G₀W₀'s edge, and 0.42 higher in HSE06 (20 and 14% of G₀W₀'s gap). DD-PBE0's and HISS's differed from the RPA's by 2 and 4% of it (root mean squares).", "lab_check": "No energy or level of this defect in an amorphous film was compared with a measurement, so those and their trends with composition are unchecked. We found no sound measured energy of a peroxide of In, Ga or Zn. In crystals, the enthalpies of making Li₂O₂, SrO₂ and BaO₂ from their metals' oxides and O₂ were compared with measured ones, at 298 K and with r²SCAN's harmonic modes. HSE06's were too high by 0.29 eV for each added O (a root mean square; 49% of their size), which misses our bar of 0.2 eV, DD-PBE0's by 49%, HISS's by 41% and r²SCAN's by 27%. HSE06's changes between metals were off by 17% of the measured changes, within our bar of 50%. HSE06's gap of amorphous InGaZnO₄ is 21% under measured ones, and DD-PBE0's and HISS's are 8 to 9% over.", "cell": {"atoms": "In12 Ga60 O108", "side_Å": 12.98, "film's_density_g/cm³": 5.5}, "site": "cell 8, site 93, an O that was chosen at random, apart from its cell's others", "cell's_gap_eV": {"r²SCAN": 1.92, "HSE06": 3.04, "DD-PBE0": 4.22, "HISS": 4.04, "HSE06, relaxed": 3.08}, "calculated_static_permittivity_in_the_correction": 11.8, "charges": [{"charge": "0", "starting_structures": "51", "it_is": "a peroxide ion", "bonds": ["O–O at 1.447 Å"], "its_anions": [{"atom": "O", "its_metals_(and_how_many_O_each_has)": "Ga at 1.96 Å (5 O), Ga at 1.98 Å (5 O)", "Bader_charge_e": -0.73}, {"atom": "O", "its_metals_(and_how_many_O_each_has)": "In at 2.06 Å (5 O), In at 2.26 Å (5 O)", "Bader_charge_e": -0.69}], "from_the_chosen_site_Å": 2.82, "film's_change": {"furthest_move": "In by 0.43 Å", "bonds_broken": "1 In–O"}, "its_own_atoms'_wavenumbers_cm⁻¹": [974, 607, 532, 314, 249, 175], "formation_energy_eV": {"r²SCAN": 0.97, "DD-PBE0": 1.08, "HISS": 1.0, "HSE06, relaxed": 1.1}, "to_add_for_a_free_energy_eV": {"against": "0.2 bar of O₂"}}, {"charge": "−1", "starting_structures": "9, of which 3 trapped their charge on other atoms", "its_anions": [{"atom": "O", "its_metals_(and_how_many_O_each_has)": "Ga at 1.91 Å (5 O), Ga at 2.01 Å (5 O), In at 2.15 Å (6 O)", "Bader_charge_e": -1.07, "spin": 0.41}], "atoms_with_at_least_0.1_of_the_hole's_spin": [{"atom": "O", "its_metals_(and_how_many_O_each_has)": "Ga at 1.85 Å (4 O), Ga at 2.03 Å (5 O), In at 2.26 Å (6 O)", "Bader_charge_e": -1.02, "spin": 0.47, "is_the_defect's_own_atom": false}, {"atom": "O", "its_metals_(and_how_many_O_each_has)": "Ga at 1.91 Å (5 O), Ga at 2.01 Å (5 O), In at 2.15 Å (6 O)", "Bader_charge_e": -1.07, "spin": 0.41, "from_the_first_Å": 2.2, "is_the_defect's_own_atom": true}], "from_the_chosen_site_Å": 7.58, "film's_change": {"furthest_move": "O by 0.62 Å", "move_over_0.5_Å": "1 O"}, "formation_energy_eV": {"r²SCAN": -0.03, "HSE06": 0.13, "DD-PBE0": -0.39, "HISS": -0.33, "HSE06, relaxed": 0.1}, "of_which_the_images'_correction_in_r²SCAN_eV": 0.13, "the_hole_as_it_relaxed_in_HSE06_directly,_with_that_method's_lengths_and_spins": {"its_anions": [{"atom": "O", "its_metals_(and_how_many_O_each_has)": "Ga at 1.91 Å (5 O), Ga at 2.01 Å (5 O), In at 2.14 Å (6 O)", "spin": 0.44}], "atoms_with_at_least_0.1_of_the_hole's_spin": [{"atom": "O", "its_metals_(and_how_many_O_each_has)": "Ga at 1.85 Å (4 O), Ga at 2.03 Å (5 O), In at 2.26 Å (6 O)", "spin": 0.49, "is_the_defect's_own_atom": false}, {"atom": "O", "its_metals_(and_how_many_O_each_has)": "Ga at 1.91 Å (5 O), Ga at 2.01 Å (5 O), In at 2.14 Å (6 O)", "spin": 0.44, "from_the_first_Å": 2.15, "is_the_defect's_own_atom": true}], "from_the_chosen_site_Å": 7.61, "from_the_other_charges'_forms_Å": {"0": 6.9, "−2": 0.3}, "film's_change": {"furthest_move": "O by 0.60 Å", "move_over_0.5_Å": "1 O"}, "formation_energy_eV": {"HSE06, relaxed": 0.1}}}, {"charge": "−2", "starting_structures": "39", "it_is": "an oxide ion", "its_anions": [{"atom": "O", "its_metals_(and_how_many_O_each_has)": "Ga at 1.90 Å (5 O), Ga at 1.99 Å (5 O), Ga at 2.02 Å (5 O), In at 2.12 Å (6 O)", "Bader_charge_e": -1.32}], "from_the_chosen_site_Å": 7.53, "film's_change": {"furthest_move": "O by 0.69 Å", "move_over_0.5_Å": "1 O", "bonds_broken": "1 Ga–O"}, "its_own_atoms'_wavenumbers_cm⁻¹": [662, 499, 452], "highest_filled_Kohn–Sham_level,_where_it's_over_the_valence_edge_and_lies_at_the_defect,_from_the_conduction_edge_eV": {"r²SCAN": -1.4, "HSE06": -2.51, "DD-PBE0": -3.7, "HISS": -3.51, "HSE06, relaxed": -2.58}, "of_which_the_images'_correction_in_r²SCAN_eV": 0.51, "to_add_for_a_free_energy_eV": {"against": "0.2 bar of O₂", "100 °C": 0.41, "250 °C": 0.57}}], "between_the_charges'_forms_in_r²SCAN_Å": {"0 and −1": 6.9, "0 and −2": 6.9, "−1 and −2": 0.3}, "levels_from_the_conduction_edge_eV": {"(0/−2)": {"r²SCAN": -1.19, "HSE06": -1.4, "DD-PBE0": -1.92, "HISS": -1.89, "HSE06, relaxed": -1.42}, "(0/−1)": {"r²SCAN": -1.01, "HSE06": -0.98, "DD-PBE0": -1.47, "HISS": -1.34, "HSE06, relaxed": -1.0}}, "those_levels_over_the_valence_edge_eV": {"(0/−2)": {"r²SCAN": 0.72, "HSE06": 1.64, "DD-PBE0": 2.3, "HISS": 2.15, "HSE06, relaxed": 1.66}, "(0/−1)": {"r²SCAN": 0.91, "HSE06": 2.06, "DD-PBE0": 2.75, "HISS": 2.71, "HSE06, relaxed": 2.08}}, "correlation_energy_U,_the_second_electron's_level_less_the_first's_eV": {"r²SCAN": -0.37, "HSE06": -0.84, "DD-PBE0": -0.9, "HISS": -1.11, "HSE06, relaxed": -0.84}, "stablest_of_these_charges_at_the_conduction_edge,_before_any_hop": {"r²SCAN": "−2", "HSE06": "−2", "DD-PBE0": "−2", "HISS": "−2", "HSE06, relaxed": "−2"}, "those_methods_agree_on_it": true, "note_on_the_runs": "A run of rough relaxations has up to four, with the time of all and the steps of the longest.", "run_times": ["rough r²SCAN relaxations of a search, in our DFT code, 36 runs (180 to 181 atoms): 213 to 2,229 s each on 4 vCPUs (AMD EPYC, Intel Xeon).", "relaxations with a learned potential, and not DFT, 2 runs (181 atoms): 7 to 8 s each on one shared H100.", "r²SCAN relaxation and single point, in our DFT code, 4 runs (180 to 181 atoms): 234 to 702 s each on 8 vCPUs (AMD EPYC, Intel Xeon).", "single points in HSE06, DD-PBE0, HISS, with the search for lower states, in our DFT code, 4 runs (180 to 181 atoms): 38 to 109 s each on one H100.", "HSE06 relaxation and single point, in our DFT code, 5 runs (180 to 181 atoms): 21 to 50 s each on one H100.", "r²SCAN force constants by finite differences, in our DFT code, 3 runs (180 to 181 atoms): 413 to 1,446 s each on 8 vCPUs (Intel Xeon).", "the molecule O₂ in each method, in our DFT code (2 atoms): 52 s on one H200.", "rough r²SCAN relaxations of a search, in our DFT code (180 atoms): 34 s on 8 vCPUs (AMD EPYC).", "single points in r²SCAN, HSE06, DD-PBE0, HISS, with the search for lower states, in our DFT code (180 atoms): 133 s on one H100.", "single points in HSE06, with the search for lower states, in our DFT code (180 atoms): 40 s on one H100."]}